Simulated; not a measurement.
{"formula": "Mg2ZnF6", "space_group": "Pnnm", "property": "Seebeck coefficient against doping and temperature", "of": {"carriers": "electrons"}, "method": {"name": "Boltzmann equation at a constant relaxation time, on HSE06's bands with spin–orbit coupling, as our own script fitted them to its levels and r²SCAN's", "program": "The DFT code and BoltzTraP2 26.3.1", "known_error": "In our only tests with gaps over 1 eV in r²SCAN, on three oxides and TiCoSb, whose gaps reach 2.2 eV, it fell short of all 14 measured coefficients, typically by a third. Our checks add no k-points between the lines that a note describes, so a value can occasionally be off by several times what they show, above all where many bands cross near an edge, as in a supercell."}, "notes": ["Each mass is that of one parabolic band with as many electrons and the same conductivity or Seebeck coefficient.", "The values without an axis are for grains of all orientations side by side.", "While one sign of carrier conducts, the coefficient depends on how the relaxation time changes with energy, and not on its length. The second set of values has scattering in proportion to the density of states, which in doped crystals missed measurements by more, nearly always falling short, and sometimes had the wrong sign.", "The highest power factor is sought among the dopings of 10¹⁷ to 10²¹ per cm³ that give the coefficient the carriers' own sign, and leave the Fermi level within 0.5 eV of the gap.", "Doping only moves the Fermi level in the static crystal's bands, which is crude at 10²¹ per cm³. Phonon drag and polarons are left out, and whether the crystal can be so doped or so heated isn't calculated.", "The remaining notes are on the crystal's structure and ground state.", "The gap of a halide in r²SCAN is typically 25 to 35% too narrow, by our tests."], "structure": {"cell": {"a": 4.604, "b": 5.205, "c": 8.642}, "sites": [["Mg", "4e", 0, 0, 0.1838], ["Zn", "2c", 0, 0.5, 0], ["F", "4g", 0.2016, 0.1639, 0], ["F", "8h", 0.2352, 0.6731, 0.1721]], "relaxed_in": "r²SCAN", "starting_structure": "a calculated one from the Alexandria database"}, "values": {"net_doping_per_cm3": [1e+18, 1e+19, 1e+20, 1e+21], "seebeck_coefficient_microvolt_per_K": {"300 K": [-416, -224, -74, null], "600 K": [-506, -310, -133, null], "900 K": [-559, -362, -176, null]}, "seebeck_coefficient_with_scattering_by_density_of_states_microvolt_per_K": {"300 K": [-371, -184, -50, null], "600 K": [-460, -266, -98, null], "900 K": [-512, -316, -135, null]}, "seebeck_coefficient_by_axis_microvolt_per_K": {"a": {"300 K": [-416, -224, -74, null], "600 K": [-506, -310, -133, null], "900 K": [-559, -362, -176, null]}, "b": {"300 K": [null, null, -74, null], "600 K": [-506, -310, -133, null], "900 K": [-559, -362, -176, null]}, "c": {"300 K": [null, null, null, null], "600 K": [null, null, -133, null], "900 K": [-559, -362, -176, null]}}, "conductivity_over_relaxation_time_1e18_per_ohm_m_s": {"300 K": [null, null, 5.0, null], "600 K": [0.05, 0.5, 4.9, null], "900 K": [0.049, 0.49, 4.9, null]}, "conductivity_over_relaxation_time_by_axis_1e18_per_ohm_m_s": {"a": {"300 K": [0.048, 0.47, 4.6, null], "600 K": [0.047, 0.47, 4.6, null], "900 K": [0.046, 0.46, 4.5, null]}, "b": {"300 K": [null, null, 5.2, null], "600 K": [0.053, 0.53, 5.2, null], "900 K": [0.052, 0.52, 5.1, null]}, "c": {"300 K": [null, null, 5.1, null], "600 K": [null, null, 5.0, null], "900 K": [0.05, 0.5, 4.9, null]}}, "fermi_level_above_the_conduction_band_bottom_eV": {"300 K": [-0.06, 0.01, 0.14, null], "600 K": [-0.17, -0.05, 0.12, null], "900 K": [-0.31, -0.13, 0.1, null]}, "conductivity_mass_in_electron_masses": {"300 K": [null, null, 0.57, null], "600 K": [0.56, 0.56, 0.57, null], "900 K": [0.57, 0.57, 0.58, null]}, "seebeck_mass_in_electron_masses": {"300 K": [0.55, 0.55, 0.55, null], "600 K": [0.55, 0.55, 0.55, null], "900 K": [0.55, 0.55, 0.56, null]}, "highest_power_factor_over_relaxation_time_1e10_W_per_m_K2_s": {"300 K": null, "600 K": 8.7, "900 K": 16}, "doping_at_that_power_factor_per_cm3": {"300 K": null, "600 K": 1e+20, "900 K": 2e+20}, "seebeck_coefficient_at_that_power_factor_microvolt_per_K": {"300 K": null, "600 K": -133, "900 K": -133}, "gap_of_these_bands_eV": 7.88}, "ground_state": {"method": "r²SCAN", "program": "dft", "energy_above_hull_meV_per_atom": 45, "magnetic_order": "none"}, "notes_on_the_results": {"notes": ["The bands are r²SCAN's, corrected by a fit to HSE06's own levels at 38 k-points. Near the edges the fit misses a point that is left out of it by about 1 meV, on average.", "The bands have a gap of 7.88 eV, against a gap of 6.14 eV in r²SCAN with spin–orbit coupling.", "Within 0.3 eV of their bottom, the conduction bands have minima at Γ (one valley).", "The sums count the calculated bands' states within 1.2 eV of the band edges, with BoltzTraP2's limit on the Fermi function's argument (fd._FD_XMAX) set to 60. For the second set, our script finds the mean squared velocity at each energy in bins of 0.005 meV, on up to eight randomly shifted k-meshes.", "BoltzTraP2 interpolated the bands from 337 k-points that symmetry leaves distinct, and misses further points near the edges by about 1 meV. The crystal's lattice planes lie up to 8.6 Å apart, so each k-point near a band edge was put on a line of 12 across the zone, at right angles to those planes. As a check, the sums were repeated with lines of half as many, and with a Fourier series that is smoother from one line to the next, each time with other random shifts. That changes the given tables of Seebeck coefficients and conductivities by 5% or less, with a coefficient's size taken as at least 86 μV/K and at most 500. Any that it changes by over 5%, or doesn't give, is null, as is an axis's coefficient wherever its conductivity is. So is any mass or power factor that rests on one, or itself changes by over 10%, or whose best doping isn't settled.", "A Seebeck coefficient is also null where the Fermi level would lie over 0.5 eV beyond the gap, which wasn't calculated."]}, "run_times": {"this_property": ["r²SCAN+SOC single point with band energies, 4 runs (18 atoms, 48 k-points): from 9 s (bands at 8 k-points) to 37 s (bands at 29 k-points) on 16 vCPUs (Intel Xeon), summing to 1.7 min.", "Gaussian-process model of a hybrid's correction to the bands, 3 runs: 1 s each on 4 vCPUs (Intel Xeon), summing to 3 s.", "HSE06+SOC single point with band energies, 2 runs (18 atoms, 18 k-points, light settings): 2.0 min (bands at 12 k-points) and 3.7 min (bands at 18 k-points) on 16 vCPUs (Intel Xeon).", "r²SCAN+SOC single point with band energies, 3 runs (18 atoms, 48 k-points): from 50 s (bands at 76 k-points) to 61 s (bands at 77 k-points) on 16 vCPUs (Intel Xeon), summing to 2.7 min.", "BoltzTraP2, band interpolation and Boltzmann transport, 3 runs (18 atoms, 13 bands): from 20 s (225 irreducible k-points) to 24 s (337 irreducible k-points) on 4 vCPUs (AMD EPYC), summing to 65 s.", "BoltzTraP2, band interpolation and search for valleys (18 atoms, 13 bands, 113 irreducible k-points): 3 s on 4 vCPUs (AMD EPYC).", "Together these used 2.8 vCPU-hours."]}}